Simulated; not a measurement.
{"formula": "CdF2·2H2O", "space_group": "C2/m", "property": "Bader charges", "method": {"name": "r²SCAN+rVV10, with Bader's analysis of the density", "program": "our DFT code", "known_error": "In our tests on over 100 crystals, our DFT code's and VASP's mean charges of an element differed by 0.01 e in the median, and by about 0.3 e at most, in perchlorates, where our DFT code's match a calculation with all the electrons."}, "notes": ["A Bader charge is not an oxidation state: in a salt it's usually smaller, and in an alloy it also counts how the atoms share the space.", "Our own script averages the atoms' charges, and gives any maximum of the density on a bond between two like atoms of a non-metal or metalloid to those atoms.", "The remaining notes are on the crystal's structure and ground state.", "The gap in r²SCAN+rVV10 is typically 20 to 30% too narrow, by our tests."], "values": {"mean_charges_e": {"Cd": 1.49, "O": -1.27, "H": 0.65, "F": -0.78}, "mean_basin_volumes_Å3": {"Cd": 14.2, "O": 17.7, "H": 1.6, "F": 14.9}}, "structure": {"cell": {"a": 6.438, "b": 8.009, "c": 3.409, "beta": 102.49}, "sites": [["Cd", "2a", 0, 0, 0], ["O", "4g", 0, 0.2773, 0], ["H", "8j", 0.0995, 0.3495, 0.1828], ["F", "4i", 0.2354, 0, 0.5895]], "relaxed_in": "r²SCAN+rVV10", "starting_structure": "a calculated one, made by putting other elements into a structure from the Materials Project or the Crystallography Open Database and relaxing it with the learned potential PET-OMat"}, "ground_state": {"method": "r²SCAN+rVV10", "program": "our DFT code", "energy_above_hull_meV_per_atom": 19, "magnetic_order": "none"}, "run_times": {"this_property": ["Our DFT code, r²SCAN+rVV10 single point with Bader charges (9 atoms, 480 k-points): 18 s on 4 vCPUs (Intel Xeon)."]}}